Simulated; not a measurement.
{"formula": "TaMoIr6", "space_group": "P4/mmm", "property": "plasma frequency and Fermi velocity", "method": {"name": "r²SCAN", "program": "The DFT code and BoltzTraP2 26.3.1", "known_error": "In our tests on 28 metals, its plasma frequencies missed the measured ones by 13% in the median and were mostly too high, most of all in the magnets Fe and FeSn, at 1.7 and 2.6 times the measured."}, "notes": ["BoltzTraP2 interpolated the bands from 1080 irreducible k-points. The sums over the Fermi surface are at 300 K, without spin–orbit coupling. The plasma frequency is Drude's, unscreened. All electrons are taken to have one mean free path λ, which isn't calculated. Correlations that make electrons heavier are left out."], "structure": {"cell": {"a": 5.492, "c": 3.879}, "sites": [["Ta", "1a", 0, 0, 0], ["Mo", "1c", 0.5, 0.5, 0], ["Ir", "2f", 0, 0.5, 0], ["Ir", "4k", 0.2539, 0.2539, 0.5]], "relaxed_in": "r²SCAN", "starting_structure": "a calculated one from the Alexandria database"}, "values": {"plasma_frequency_eV": 5.45, "rms_fermi_velocity_1e5_m_per_s": 6.02, "resistivity_times_mean_free_path_1e-16_ohm_m2": 11.0, "lowest_plasma_frequency_eV": 5.32, "highest_plasma_frequency_eV": 5.51, "resistivity_times_mean_free_path_along_best_axis_1e-16_ohm_m2": 10.8, "resistivity_times_mean_free_path_along_worst_axis_1e-16_ohm_m2": 11.4}, "ground_state": {"method": "r²SCAN", "program": "dft", "energy_above_hull_meV_per_atom": 40, "magnetic_order": "none"}, "notes_on_the_results": {"notes": ["The plasma frequency is 5.51 eV in the ab plane and 5.32 along c, with a root mean square of 5.45. On their own k-mesh, these sums have 0.46 states per eV and atom at the Fermi level.", "The resistivity times λ is 10.8 × 10⁻¹⁶ Ω m² in the ab plane and 11.4 along c, with a harmonic mean of 11.0."]}, "run_times": {"this_property": ["r²SCAN single point with band energies, 2 runs (8 atoms, 350 k-points): 28 s (bands at 180 k-points) and 42 s (bands at 74 k-points) on 4 vCPUs (Intel Xeon).", "r²SCAN single point with band energies, 5 runs (8 atoms, 350 k-points): from 8 s to 16 s (both of those: bands at 320 k-points) on 16 vCPUs, summing to 64 s.", "BoltzTraP2, band interpolation and Boltzmann transport, 4 runs (8 atoms): from 9 s (10 bands, 74 irreducible k-points) to 17 s (10 bands, 1,080 irreducible k-points) on 4 vCPUs (AMD EPYC), summing to 49 s.", "Together these used 25 vCPU-minutes."]}}